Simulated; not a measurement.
{"formula": "Y2Ru2Sn2C", "space_group": "C2/m", "property": "Bader charges", "method": {"name": "r²SCAN, with Bader's analysis of the density", "program": "our DFT code", "known_error": "In our tests on over 100 crystals, our DFT code's and VASP's mean charges of an element differed by 0.01 e in the median, and by about 0.3 e at most, in perchlorates, where our DFT code's match a calculation with all the electrons."}, "notes": ["A Bader charge is not an oxidation state: in a salt it's usually smaller, and in an alloy it also counts how the atoms share the space.", "Our own script averages the atoms' charges, and gives any maximum of the density on a bond between two like atoms of a non-metal or metalloid to those atoms.", "Electrons between the atoms, as in an electride, count as an atom's unless the density has a maximum there.", "The values leave out spin–orbit coupling."], "structure": {"cell": {"a": 11.413, "b": 4.203, "c": 7.266, "beta": 126.53}, "sites": [["Y", "4i", 0.4523, 0, 0.7305], ["Ru", "4i", 0.1858, 0, 0.0756], ["Sn", "4i", 0.1607, 0, 0.6871], ["C", "2a", 0, 0, 0]], "relaxed_in": "r²SCAN", "starting_structure": "a calculated one from the Alexandria database"}, "values": {"mean_charges_e": {"Y": 1.72, "Ru": -0.57, "Sn": -0.56, "C": -1.17}, "mean_basin_volumes_Å3": {"Y": 16.2, "Ru": 20.6, "Sn": 26.8, "C": 13.0}}, "ground_state": {"method": "r²SCAN", "program": "our DFT code", "energy_above_hull_meV_per_atom": 0, "magnetic_order": "none"}, "run_times": {"this_property": ["Our DFT code, r²SCAN single point with Bader charges (7 atoms, 672 k-points): 9 s on 16 vCPUs (AMD EPYC)."]}}